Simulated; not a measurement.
{"formula": "BaIn(BF4)F2", "space_group": "P1", "property": "relaxed structure and formation energy", "method": {"name": "r²SCAN", "program": "dft", "known_error": "On layered and molecular crystals in our tests, it missed measured formation enthalpies by 0.09 eV per atom on average, and without dispersion forces made volumes 4% too large. Its competing phases and elements may have used any of our builds. Put on one zero, their energies agreed within 0.13 meV per atom in nine of ten, but about one magnetic run in fifty ended in another state."}, "notes": ["The hull is built from a list of measured and predicted phases of these elements, in the same method. Most of those were relaxed by a learned potential and then loosely by DFT, which in a few left the potential's cell as it was.", "A label such as F1 counts that element's sites, in the structure's order.", "Our list of phases has no other structure of this formula, so none was compared.", "The gap of a halide in r²SCAN is typically 25 to 35% too narrow, by our tests."], "caution": "Some of these results are doubtful; see the notes after them.", "structure": {"cell": {"a": 4.511, "b": 4.8, "c": 7.401, "alpha": 70.74, "beta": 73.52, "gamma": 90.17}, "sites": [["Ba", "1a", 0, 0, 0], ["In", "1a", 0.63, 0.7345, 0.6176], ["B", "1a", 0.2752, 0.3627, 0.2911], ["F", "1a", 0.1318, 0.5813, 0.8339], ["F", "1a", 0.2669, 0.202, 0.4864], ["F", "1a", 0.3943, 0.6591, 0.2364], ["F", "1a", 0.4608, 0.2396, 0.1544], ["F", "1a", 0.589, 1.0221, 0.8134], ["F", "1a", 0.9752, 0.361, 0.2693]], "relaxed_in": "r²SCAN", "before_relaxation": {"source": "a calculated one from the Alexandria database", "space_group": "P1", "cell": {"a": 4.77, "b": 4.891, "c": 7.291, "alpha": 72.74, "beta": 74.12, "gamma": 87.47}, "sites": [["Ba", "1a", 0, 0, 0], ["In", "1a", 0.6025, 0.6788, 0.645], ["B", "1a", 0.2383, 0.3112, 0.3326], ["F", "1a", 0.1151, 0.5545, 0.8565], ["F", "1a", 0.2528, 0.1796, 0.5299], ["F", "1a", 0.2753, 0.613, 0.2827], ["F", "1a", 0.4566, 0.2084, 0.195], ["F", "1a", 0.5682, 0.9832, 0.846], ["F", "1a", 0.9618, 0.2452, 0.3138]]}}, "values": {"formation_energy_eV_per_atom": -3.222, "energy_above_hull_meV_per_atom": 52, "cohesive_energy_eV_per_atom": 4.99, "band_gap_eV": 3.95, "gap_is_direct": false, "least_direct_gap_eV": 4.45, "density_g_per_cm3": 4.34, "volume_Å3_per_atom": 16.03, "magnetic_order": "none", "dimensions_of_bonding": 2, "is_polar": true, "nearest_neighbours_Å": {"B–F": 1.38, "In–F": 2.28, "Ba–F": 2.59}, "neighbours": {"Ba": "10 F at 2.59 to 3.04 Å [1 more F at 3.44 Å]", "In": "3 F (1 at 2.28, 1 at 2.31 and 1 at 2.85 Å, the nearest two 78° apart) [InF₃, with angles of 72, 74 and 78°; 1 more F at 3.08 Å]", "B": "4 F (1 at 1.38, 1 at 1.40 and 2 at 1.41 Å)", "F1 and F5": "1 In at 2.28 to 2.31 Å and 2 Ba at 2.59 to 2.67 Å", "F2": "1 B at 1.38 Å and 1 In at 2.85 Å (B–F–In 128°)", "F3, F4 and F6": "1 B at 1.40 to 1.41 Å and 2 Ba at 2.80 to 3.04 Å"}, "shortest_distances_of_other_pairs_Å": {"Ba–In": 3.94}, "lowest_mixture_of_other_formulas": [{"formula": "Ba(BF4)2", "space_group": "C2/m", "share_of_atoms": 0.611, "formation_energy_eV_per_atom": -3.502, "structure_is_from": "the Materials Project"}, {"formula": "Ba3In2F12", "space_group": "P4/mbm", "share_of_atoms": 0.315, "formation_energy_eV_per_atom": -3.603, "structure_is_from": "the Materials Project"}, {"formula": "In", "share_of_atoms": 0.074}], "energy_above_that_mixture_meV_per_atom": 52}, "notes_on_the_results": {"notes": ["DFT reaches this structure both by itself and after a learned potential has taken the relaxation's first steps. No distortion of lower symmetry was looked for, except any that an order of spins or orbitals brings, so the crystal may be unstable against one.", "The crystal's relaxation moved far from the starting structure.", "Through its 10 F, Ba shares faces with 2 Ba, edges with 2 Ba, 1 In and 2 B, and corners with 2 In and 2 B. Through its 3 F, In shares an edge with 1 Ba, and corners with 2 Ba and 1 B. Through its 4 F, B shares edges with 2 Ba, and corners with 2 Ba and 1 In.", "The strongest bonds, judged by their lengths, form layers, and the shortest contact between those is In–F at 2.85 Å.", "The formation energy is relative to bcc Ba, tetragonal In, α-rhombohedral B and F₂ molecules.", "No moments survive from a start with parallel spins.", "The band gap is indirect, from the zone-boundary point k = (0.5, −0.5, 0) to the zone-boundary point k = (0, 0, 0.5). The least direct gap lies at the zone-boundary point k = (0.5, 0, 0.5). Here k is in the reciprocal axes of the conventional cell."]}, "run_times": {"relaxation_and_ground_state": ["The learned potential PET-MAD, first guess at the structure, which DFT may not use (9 atoms): 15 s on 4 vCPUs (AMD EPYC).", "r²SCAN single point, 2 runs (9 atoms, 72 k-points, spin-polarised): 21 s each on 4 vCPUs (AMD EPYC).", "r²SCAN relaxation, 2 runs (9 atoms): 10 s (72 k-points, 8 steps) and 32 s (280 k-points, 2 steps) on 16 vCPUs.", "r²SCAN relaxation, 2 runs (9 atoms, 48 k-points): 12 s (4 steps) and 22 s (8 steps) on 4 vCPUs (AMD EPYC).", "r²SCAN single point with band energies (9 atoms, 72 k-points, bands at 246 k-points): 11 s on 16 vCPUs (AMD EPYC).", "r²SCAN single point with band energies, 2 runs (9 atoms, 72 k-points): 14 s (bands at 36 k-points) and 14 s (bands at 15 k-points) on 4 vCPUs (AMD EPYC).", "Together these used 22 vCPU-minutes."]}}